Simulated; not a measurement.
{"formula": "RbZr2Se6", "space_group": "Immm", "property": "optical response and colour of a metal", "method": {"name": "r²SCAN+rVV10", "program": "dft", "known_error": "In our tests on 21 metals, its reflectance near 633 nm missed the measured one by 4 percentage points in the median, but by 19 to 28 in copper, TiN and AuAl₂, and in an earlier test by 38 in VN."}, "notes": ["The spectrum is that of independent particles, without local fields or spin–orbit coupling. The free electrons' damping isn't calculated, but taken as 0.1 eV. The transitions between bands are smeared by 0.1 eV, and their lifetimes, which would smooth peaks and dips, are left out.", "The lowest plasmon is taken as the first energy at which ε₁ rises through zero with an ε₂ under 2, or under 5 if that zero is sharp. The strongest peak of energy loss can lie far higher. Over 8 eV ε₁ often grazes zero, so the plasmon can be many eV wide, and another zero could have counted. Its energy hasn't been tested against measurement."], "caution": "Some of these results are doubtful; see the notes after them.", "structure": {"cell": {"a": 3.787, "b": 5.336, "c": 22.805}, "sites": [["Rb", "2a", 0, 0, 0], ["Zr", "4i", 0, 0, 0.1832], ["Se", "4j", 0.5, 0, 0.2698], ["Se", "8l", 0, 0.2519, 0.3853]], "relaxed_in": "r²SCAN+rVV10", "starting_structure": "a calculated one, made by putting other elements into a structure from the Materials Project or the Crystallography Open Database and relaxing it with the learned potential PET-OMat"}, "values": {"unscreened_plasma_energy_of_free_electrons_eV": 4.34, "least_unscreened_plasma_energy_over_polarisations_eV": 0.07, "polarisation_of_plasmon_and_onset": "along b", "lowest_plasmon_eV": 16.21, "interband_onset_eV": 1.46, "reflectance_percent": {"450 nm": 26, "550 nm": 36, "633 nm": 38, "650 nm": 39}, "permittivity_at_633_nm": {"ε1": 4.8, "ε2": 3.6}, "dip_in_reflectance": {"wavelength_nm": 440, "reflectance_percent": 26}, "interband_ε2": {"0.5 eV": 0.0, "0.75 eV": 0.14, "1 eV": 0.31, "1.25 eV": 0.79, "1.5 eV": 1.8, "2 eV": 3.6, "3 eV": 3.9, "5 eV": 8.7}, "colour_CIELAB": {"L*": 66, "a*": 1, "b*": 13, "C*": 13}, "sunlight_absorbed_by_an_opaque_piece_percent": 59, "daylight_through_a_10_nm_film_percent": 55, "width_of_hyperbolic_range_eV": 1.6, "absorption_of_a_small_sphere_in_water_um2_per_um3": {"400 to 700 nm": 16, "700 to 1350 nm": 2.3}, "mean_interband_ε2_from_800_to_2500_nm": 0.57}, "ground_state": {"method": "r²SCAN+rVV10", "program": "dft", "energy_above_hull_meV_per_atom": 0, "magnetic_order": "none"}, "notes_on_the_results": {"notes": ["A reflectance is a flat surface's at normal incidence, and the colour is that of its mirror reflection in daylight. They and ε are means over polarisations. The film is free-standing, and the sunlight is AM1.5G. The sphere is far smaller than the wavelength, and a value for a range is a mean over photon energy. The dip is the lowest clear local minimum from 390 to 750 nm, and its place is only rough.", "The crystal is so anisotropic that the film is calculated from the whole tensor of ε, and not from its mean. The film's value is the daylight that passes through flat grains which are much wider than the wavelength, averaged over all their orientations, for unpolarised light that falls face on. A single crystal 10 nm thick would pass 46 to 62%, depending on its orientation. A film whose grains are far smaller than its thickness would pass 56%, by Bruggeman's effective medium. We haven't tested either model of the grains against a measured film, and grains of a size between them can give a value outside both.", "The free electrons' plasma energy is 4.34 eV (0.4 along a, 7.5 along b and 0.1 along c). The plasmon is given for light polarised along b, where the crystal conducts best. That polarisation's ε₁ first rises through zero at 2.63 eV, but with an ε₂ of 4.0 that is too damped to count as a plasmon. With such a loss a zero counts only if its width is under a fifth of its energy, and this one's width is 1.19 eV. The lowest zero that is sharp, or has little loss, is the plasmon at 16.21 eV.", "Up to 8 eV, the mean ε₂ of the transitions between bands has local peaks of 4.0 at 2.2 eV and 11 at 4.0 eV. For light polarised along b, the ε₂ of the transitions between bands first reaches 1 at 1.46 eV. A clear window, in which it stays under 1 just above the plasmon, is looked for only where the plasmon lies under 5 eV.", "At 633 nm, by axis, ε is 9.7 + 3.6i along a, −5.3 + 5.8i along b and 9.9 + 1.5i along c. Depending on the polarisation, it reflects 28% along a, 59% along b and 27% along c, a contrast of 32 points.", "Between 0.5 and 5 eV, a small sphere of it in water absorbs with its most prominent peak at 2.33 eV, where its cross-section for each volume is 23 μm² per μm³ and ε is −2.6 + 4.3i for the polarisation that absorbs most. By 5 eV that cross-section has risen further, to 48. The sphere's plasmon needs ε₁ near −3.5 and a small ε₂.", "From 0.3 eV, the lowest energy that is looked at, to 1.90 eV the crystal is hyperbolic: ε₁ is negative for one polarisation and positive for another, and in both larger in size than ε₂. The loss matters least at 1.14 eV, where ε is 11 + 0.71i along a, −34 + 4.5i along b and 8.1 + 0.09i along c. Its upper end is set by the negative ε₁, and just beyond it ε is −5.6 + 5.7i along b.", "Its free electrons move almost only along one direction. Such a metal often opens a gap by a Peierls distortion, which needs a larger cell or less symmetry than the relaxation allows."]}, "run_times": {"this_property": ["r²SCAN+rVV10 single point with independent-particle optics (9 atoms, 336 k-points, 84-point k-mesh for the optics, 140 bands, k·p interpolation between the k-points): 91 s on 4 vCPUs (Intel Xeon)."]}}